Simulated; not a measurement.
{"formula": "CrMn2ZnN", "space_group": "P4/mmm", "property": "relaxed structure and formation energy", "method": {"name": "r²SCAN", "program": "dft", "known_error": "On magnetic metals in our tests, it missed measured formation enthalpies by 0.08 eV per atom and volumes by 2% on average. Its competing phases and elements may have used any of our builds. Put on one zero, their energies agreed within 0.13 meV per atom in nine of ten, but about one magnetic run in fifty ended in another state."}, "notes": ["A learned potential took the relaxation's first steps, and DFT finished it. No distortion of lower symmetry was looked for, except any that an order of spins or orbitals brings, so the crystal may be unstable against one.", "The hull is built from a list of measured and predicted phases of these elements, in the same method. Most of those were relaxed by a learned potential and then loosely by DFT, which in a few left the potential's cell as it was.", "In our tests the cohesive energies of 22 transition metals missed by 0.4 eV per atom on average, and a compound carries its elements' errors in proportion.", "The states at the Fermi level are averaged over about 0.1 eV.", "Our list of phases has no other structure of this formula, so none was compared.", "A non-collinear magnetic order, of which none was calculated, may be lower.", "r²SCAN can give a metal moments that are too large, or that the real one lacks, and can choose the wrong order.", "r²SCAN's large moments on Mn made several metals' volumes over 5% too large in our tests."], "caution": "Some of these results are doubtful; see the notes after them.", "values": {"formation_energy_eV_per_atom": -0.353, "energy_above_hull_meV_per_atom": 48, "cohesive_energy_eV_per_atom": 3.59, "band_gap_eV": 0.0, "states_at_fermi_level_per_eV_per_atom": 0.2, "unenhanced_sommerfeld_coefficient_mJ_per_K2_per_mol_of_atoms": 0.46, "density_g_per_cm3": 6.5, "volume_Å3_per_atom": 12.33, "magnetic_order": "antiferromagnetic", "kind_of_order_is_decided_in_this_method": false, "net_moment_μB_per_formula_unit": 0.0, "dimensions_of_bonding": 3, "is_polar": false, "nearest_neighbours_Å": {"Cr–N": 1.94, "Mn–N": 1.99, "Mn–Zn": 2.78}, "neighbours": {"Cr": "2 N at 1.94 Å (180° apart), 8 Mn at 2.78 Å and 4 Zn at 2.82 Å", "Mn": "2 N at 1.99 Å (180° apart), 4 Cr at 2.78 Å, 4 Zn at 2.78 Å and 4 Mn at 2.82 Å", "Zn": "8 Mn at 2.78 Å and 4 Cr at 2.82 Å [cuboctahedron]", "N": "2 Cr at 1.94 Å and 4 Mn at 1.99 Å [NCr₂Mn₄ octahedron]"}, "shortest_distances_of_other_pairs_Å": {"Cr–Cr": 3.88, "Zn–Zn": 3.88}, "lowest_mixture_of_other_formulas": [{"formula": "Mn2Zn", "space_group": "I4/mmm", "share_of_atoms": 0.6, "formation_energy_eV_per_atom": -0.093, "structure_is_from": "our own calculations"}, {"formula": "CrN", "space_group": "Fm-3m", "share_of_atoms": 0.4, "formation_energy_eV_per_atom": -0.862, "structure_is_from": "the Materials Project"}], "energy_above_that_mixture_meV_per_atom": 48}, "structure": {"cell": {"a": 3.987, "c": 3.878}, "sites": [["Cr", "1a", 0, 0, 0], ["Mn", "2e", 0, 0.5, 0.5], ["Zn", "1c", 0.5, 0.5, 0], ["N", "1b", 0, 0, 0.5]], "relaxed_in": "r²SCAN", "before_relaxation": {"source": "a calculated one from the Alexandria database", "space_group": "P4/mmm", "cell": {"a": 3.786, "c": 3.882}, "sites": [["Cr", "1a", 0, 0, 0], ["Mn", "2e", 0, 0.5, 0.5], ["Zn", "1c", 0.5, 0.5, 0], ["N", "1b", 0, 0, 0.5]]}}, "notes_on_the_results": {"notes": ["The formation energy is relative to antiferromagnetic bcc Cr, antiferromagnetic δ-Mn (lower in r²SCAN than its usual form), hcp Zn and N₂ molecules.", "The magnetic order is undecided, since the lowest states are too close to rank with confidence.", "In its magnetic order, a distortion shifts atoms by up to 0.07 Å, which is averaged out in the structure that is given.", "It has no gap, as the valence and conduction bands overlap, by at least 0.64 eV."]}, "run_times": {"relaxation_and_ground_state": ["The learned potential PET-OMat, first guess at the structure, which DFT may not use (5 atoms): 12 s on 4 vCPUs (AMD EPYC).", "r²SCAN single point, 16 runs (spin-polarised): from 6 s (5 atoms, 144 k-points) to 22 s (10 atoms, 384 k-points, light settings) on 4 vCPUs (AMD EPYC), summing to 3.7 min.", "r²SCAN single point, 2 runs (10 atoms, spin-polarised): 8 s (7×7×7 k-mesh, light settings) and 11 s (810 k-points) on 16 vCPUs (AMD EPYC).", "r²SCAN relaxation, 2 runs (5 atoms, spin-polarised): 19 s (588 k-points, 6 steps) and 33 s (686 k-points, 13 steps) on 4 vCPUs (AMD EPYC).", "r²SCAN relaxation, 2 runs (10 atoms, spin-polarised): 14 s (294 k-points, 6 steps) and 20 s (7×7×7 k-mesh, 7 steps) on 16 vCPUs (AMD EPYC).", "r²SCAN single point with band energies, 4 runs (10 atoms, 810 k-points, spin-polarised): from 14 s (bands at 19 k-points) to 37 s (bands at 514 k-points) on 16 vCPUs (AMD EPYC), summing to 87 s.", "Together these used 56 vCPU-minutes."]}}